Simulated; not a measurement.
{"material": "Al0.67Sc0.33N with B on 4.17% of the cation sites, stress-free", "series": ["Wurtzites with 2 B on cation sites, in a cell of 48 formula units, stress-free: the host changes", "Al0.67Sc0.33N with n B on cation sites, in a cell of 48 formula units, stress-free: the number n changes", "Al0.67Sc0.33N with 2 X on cation sites, in a cell of 48 formula units, stress-free: the element X changes"], "method": "Plane-wave PAW DFT in our DFT code, with static nuclei, in a neutral periodic cell of 48 formula units, Al30Sc16B2N48. Structures were searched with the learned potential PET-MAD, which also proposed the steps, and relaxed on r²SCAN+rVV10's forces at the k-point (¼, ¼, ¼). Values in r²SCAN, PBEsol and LDA are each relaxed again in that functional, on its own lattice, and HSE06's are single points on the r²SCAN+rVV10 structures. Energies, gaps and charges are taken on four k-points that include Γ, after a search for lower electronic states, which also tries spin in the main method, and in the others if the gap is narrow. A gap is between the last filled and the first empty level there, a defect's included. The smooth cutoff is centred at 570 eV, or 510 eV in HSE06. The cell's size and c/a are free, and it keeps its hexagonal or cubic shape. The cations are in one fixed quasi-random arrangement. Coordinations are Hoppe's effective ones, with their weighted bond lengths. The layered structure is the wurtzite's own cell, relaxed with each column's mean buckling held at zero, so it needn't be a minimum. Rock salt and zinc blende have a quasi-random arrangement of their own. Two cells' levels are lined up by the mean electrostatic potential at their N atoms. There is no vibrational, surface or interface energy.", "known_errors": ["The checks against measurements give mean differences, for r²SCAN+rVV10 unless another method is named. Our marks were set beforehand. A value's is in brackets, and changes between compositions or stresses have to be within 50% of their size, with 80% going the right way.", "The lattice constant a, against AlScN and GaScN films: 0.8% off on 13 values (mark 1%); the changes are 31% off; 9 of 9 go the right way. This met our marks.", "The ratio c/a, against AlScN, AlBN, GaScN and ZnMgO films: 0.9% off on 20 values (mark 1.5%); the changes are 33% off; 12 of 12 go the right way. This met our marks.", "The HSE06 gap, against AlScN, AlBN, AlYN and ZnMgO films: 12% off on 13 values (mark 10%); the changes are 39% off; 7 of 8 go the right way. This missed our marks.", "The dopant's share past which rock salt is lower than wurtzite, against where it first appears in films: 33% off on 4 values (mark 25%). This missed our marks. It's 49% against 35 to 40% in AlScN, 37% against 58% in ZnMgO, and 19% against 30% in AlCrN.", "Other dopants weren't checked, nor the effects of vacancies or strain.", "VASP's r²SCAN+rVV10 differs by 1% on 7 energies (of 339 meV per formula unit on average).", "In undoped crystals, on 33 energies (of 350 meV per formula unit on average), the differences from the RPA are 3% for r²SCAN+rVV10, 5% for r²SCAN, 9% for PBEsol, 6% for LDA and 4% for HSE06.", "A doped cell's stress-free phases are searched twice, the second time harder. So a lower form may remain.", "Another quasi-random arrangement of the dopants changed 36 energies between phases by 5% on average, and 27 meV per formula unit at most."], "energy_over_the_wurtzite_phase_meV_per_formula_unit": {"layered hexagonal (held flat)": {"r²SCAN+rVV10": 111.5, "r²SCAN": 120.1, "PBEsol": 80.0, "LDA": 73.7, "HSE06": 111.2, "methods_agree_on_the_sign": "yes"}, "rock salt": {"r²SCAN+rVV10": 112.0, "r²SCAN": 152.8, "PBEsol": 43.7, "LDA": 23.5, "HSE06": 119.6, "methods_agree_on_the_sign": "yes"}, "zinc blende": {"r²SCAN+rVV10": 110.4, "r²SCAN": 110.1, "PBEsol": 101.2, "LDA": 104.5, "HSE06": 113.6, "methods_agree_on_the_sign": "yes"}}, "lowest_of_these": {"r²SCAN+rVV10": "wurtzite", "r²SCAN": "wurtzite", "PBEsol": "wurtzite", "LDA": "wurtzite", "HSE06": "wurtzite"}, "changes": {"from": "AlN with Sc on 33.3% of the cation sites, stress-free", "the layered hexagonal (held flat) phase's energy over the wurtzite phase's, in meV per formula unit": {"r²SCAN+rVV10": 35.9, "r²SCAN": 33.8, "PBEsol": 39.3, "LDA": 42.7, "HSE06": 37.1, "methods_agree_on_the_sign": "yes"}, "the rock salt phase's energy over the wurtzite phase's, in meV per formula unit": {"r²SCAN+rVV10": 10.1, "r²SCAN": 5.4, "PBEsol": 17.3, "LDA": 20.2, "HSE06": 10.6, "methods_agree_on_the_sign": "yes"}, "the zinc blende phase's energy over the wurtzite phase's, in meV per formula unit": {"r²SCAN+rVV10": 6.8, "r²SCAN": 8.0, "PBEsol": 2.3, "LDA": 1.3, "HSE06": 6.7, "methods_agree_on_the_sign": "too close to tell"}, "the wurtzite phase's gap, in eV": {"r²SCAN+rVV10": -0.61, "r²SCAN": -0.66, "PBEsol": -0.48, "LDA": -0.45, "HSE06": -0.63, "methods_agree_on_the_sign": "yes"}, "the wurtzite phase's last filled and first empty levels, in eV": {"HSE06": [0.46, -0.17]}}, "phases": {"wurtzite": {"search": "PET-MAD relaxed 59 starts, of which 59 kept this phase, and r²SCAN+rVV10 refined 3.", "r²SCAN+rVV10": {"a_A": 3.264, "c_A": 4.919, "c_over_a": 1.507, "mean_u": 0.3979, "least_and_most_buckling_of_a_column_A": [0.27, 0.79], "volume_per_cation_site_A3": 22.68, "by_element": {"Al": {"coordination": 4.0, "bond_A": 1.904, "bader_charge_e": 2.49}, "Sc": {"coordination": 4.0, "bond_A": 2.08, "bader_charge_e": 1.88}, "B": {"coordination": 3.0, "bond_A": 1.528, "bader_charge_e": 2.23}, "N": {"coordination": 3.4, "bond_A": 1.894, "bader_charge_e": -2.28}}}, "r²SCAN": {"a_A": 3.266, "c_A": 4.937}, "PBEsol": {"a_A": 3.271, "c_A": 4.894}, "LDA": {"a_A": 3.247, "c_A": 4.84}, "gap_eV": {"r²SCAN+rVV10": 3.09, "r²SCAN": 3.09, "PBEsol": 2.71, "LDA": 2.69, "HSE06": 3.95}}, "layered hexagonal (held flat)": {"r²SCAN+rVV10": {"a_A": 3.4, "c_A": 4.342, "c_over_a": 1.277, "mean_u": 0.5, "least_and_most_buckling_of_a_column_A": [0.0, 0.0], "volume_per_cation_site_A3": 21.73, "by_element": {"Al": {"coordination": 4.3, "bond_A": 1.959, "bader_charge_e": 2.51}, "Sc": {"coordination": 4.7, "bond_A": 2.106, "bader_charge_e": 1.88}, "B": {"coordination": 2.5, "bond_A": 1.486, "bader_charge_e": 2.19}, "N": {"coordination": 4.0, "bond_A": 1.953, "bader_charge_e": -2.29}}}, "r²SCAN": {"a_A": 3.405, "c_A": 4.351}, "PBEsol": {"a_A": 3.406, "c_A": 4.321}, "LDA": {"a_A": 3.379, "c_A": 4.278}, "gap_eV": {"r²SCAN+rVV10": 2.01, "r²SCAN": 2.03, "PBEsol": 1.6, "LDA": 1.54, "HSE06": 2.84}, "last_filled_and_first_empty_levels'_shifts_from_the_wurtzite_phase_eV": {"HSE06": [0.99, -0.12]}}, "rock salt": {"search": "PET-MAD relaxed 51 starts, of which 51 kept this phase, and r²SCAN+rVV10 refined 3.", "r²SCAN+rVV10": {"a_A": 4.221, "volume_per_cation_site_A3": 18.81, "by_element": {"Al": {"coordination": 5.6, "bond_A": 2.056, "bader_charge_e": 2.52}, "Sc": {"coordination": 5.8, "bond_A": 2.164, "bader_charge_e": 1.89}, "B": {"coordination": 3.0, "bond_A": 1.498, "bader_charge_e": 2.24}, "N": {"coordination": 5.0, "bond_A": 2.01, "bader_charge_e": -2.3}}}, "r²SCAN": {"a_A": 4.229}, "PBEsol": {"a_A": 4.218}, "LDA": {"a_A": 4.183}, "gap_eV": {"r²SCAN+rVV10": 1.92, "r²SCAN": 1.95, "PBEsol": 1.44, "LDA": 1.38, "HSE06": 2.71}, "last_filled_and_first_empty_levels'_shifts_from_the_wurtzite_phase_eV": {"HSE06": [0.62, -0.62]}}, "zinc blende": {"search": "PET-MAD relaxed 51 starts, of which 51 kept this phase, and r²SCAN+rVV10 refined 2.", "r²SCAN+rVV10": {"a_A": 4.501, "volume_per_cation_site_A3": 22.79, "by_element": {"Al": {"coordination": 4.0, "bond_A": 1.908, "bader_charge_e": 2.48}, "Sc": {"coordination": 4.0, "bond_A": 2.07, "bader_charge_e": 1.86}, "B": {"coordination": 3.9, "bond_A": 1.673, "bader_charge_e": 2.15}, "N": {"coordination": 3.7, "bond_A": 1.922, "bader_charge_e": -2.26}}}, "r²SCAN": {"a_A": 4.507}, "PBEsol": {"a_A": 4.501}, "LDA": {"a_A": 4.465}, "gap_eV": {"r²SCAN+rVV10": 3.05, "r²SCAN": 3.09, "PBEsol": 2.57, "LDA": 2.57, "HSE06": 3.85}, "last_filled_and_first_empty_levels'_shifts_from_the_wurtzite_phase_eV": {"HSE06": [-0.44, -0.54]}}}, "r²SCAN+rVV10_structure_of_the_wurtzite_phase": {"cell_A": [[9.791, 0.0, 0.0], [0.0, 11.305, 0.0], [0.0, 0.0, 9.838]], "fractional_positions": {"Al": "0.0027 0.0101 0.0003; 0.1641 0.2475 0.0034; 0.9980 0.1634 0.2537; 0.9961 0.0104 0.5067; 0.1520 0.2574 0.5001; 0.9924 0.1784 0.7546; 0.1637 0.4190 0.7511; 0.1672 0.9325 0.2556; 0.9923 0.4968 0.5148; 0.0040 0.6755 0.7420; 0.1609 0.9220 0.7475; 0.3334 0.1728 0.2630; 0.5074 0.4070 0.2612; 0.5103 0.2472 0.5012; 0.3378 0.4978 0.0075; 0.5078 0.7455 0.9954; 0.5159 0.9198 0.2594; 0.5164 0.7478 0.5090; 0.5096 0.9102 0.7467; 0.8318 0.2439 0.9981; 0.6741 0.1609 0.2592; 0.6783 0.9978 0.5052; 0.8313 0.2546 0.5096; 0.6706 0.1635 0.7505; 0.6570 0.4962 0.9958; 0.8483 0.9168 0.2618; 0.6826 0.4958 0.5117; 0.8319 0.7504 0.5031; 0.6831 0.6615 0.7533; 0.8424 0.9204 0.7479", "Sc": "0.1523 0.4225 0.2318; 0.9871 0.5019 0.9605; 0.1637 0.7564 0.0155; 0.1554 0.7551 0.4643; 0.3369 0.9988 0.9998; 0.5000 0.2522 0.0009; 0.3410 0.9990 0.4866; 0.3246 0.1662 0.7333; 0.5042 0.4158 0.7367; 0.3497 0.6739 0.2411; 0.3313 0.4945 0.4826; 0.3287 0.6714 0.7386; 0.6738 0.9964 0.9972; 0.8314 0.4142 0.2483; 0.8408 0.7531 0.9996; 0.6753 0.6629 0.2488", "B": "0.9510 0.6498 0.2728; 0.7891 0.3928 0.7719", "N": "0.0018 0.0043 0.1947; 0.1640 0.2374 0.1972; 0.9906 0.1711 0.4482; 0.1427 0.4150 0.4407; 0.9984 0.0141 0.6974; 0.1441 0.2617 0.6921; 0.9988 0.1738 0.9459; 0.1743 0.4128 0.9582; 0.9774 0.5393 0.1899; 0.1810 0.7721 0.2244; 0.9736 0.6521 0.4252; 0.1517 0.9370 0.4444; 0.0149 0.5137 0.7057; 0.1527 0.7652 0.6860; 0.0044 0.6734 0.9294; 0.1569 0.9281 0.9414; 0.3453 0.0070 0.2244; 0.5054 0.2435 0.2163; 0.3299 0.1869 0.4601; 0.5235 0.4106 0.4581; 0.3382 0.9840 0.7013; 0.5127 0.2389 0.6939; 0.3222 0.1722 0.9442; 0.4948 0.4256 0.9451; 0.3459 0.4871 0.2096; 0.5205 0.7678 0.1864; 0.3507 0.6759 0.4580; 0.5262 0.9076 0.4507; 0.3228 0.4934 0.6921; 0.5230 0.7461 0.6999; 0.3423 0.6613 0.9665; 0.5052 0.9019 0.9364; 0.6803 0.9982 0.2106; 0.8351 0.2376 0.1901; 0.6742 0.1628 0.4533; 0.8356 0.4130 0.4552; 0.6749 0.9996 0.7002; 0.8235 0.2686 0.7059; 0.6748 0.1681 0.9400; 0.8056 0.4010 0.9236; 0.6539 0.4886 0.1870; 0.8628 0.7497 0.2149; 0.6731 0.6590 0.4611; 0.8415 0.9165 0.4545; 0.7019 0.4896 0.7054; 0.8375 0.7539 0.6971; 0.6662 0.6564 0.9472; 0.8525 0.9249 0.9385"}}, "run_times": ["one phase's search with PET-MAD, and its r²SCAN+rVV10 relaxations in our DFT code, 6 runs (96 atoms): 123 to 325 s each on 8 vCPUs (AMD EPYC).", "one route's r²SCAN+rVV10 relaxations and elastic bands in our DFT code, with starts and steps from PET-MAD (96 atoms): 941 s on 8 vCPUs (AMD EPYC).", "r²SCAN+rVV10 single points in our DFT code, with a search for lower electronic states and Bader charges (96 atoms): 460 s on 16 vCPUs (AMD EPYC).", "the phases, bands and saddle relaxed again in r²SCAN, in our DFT code, with steps from PET-MAD (96 atoms): 579 s on 8 vCPUs (AMD EPYC).", "r²SCAN single points in our DFT code, with a search for lower electronic states (96 atoms): 194 s on 16 vCPUs (AMD EPYC).", "the phases, bands and saddle relaxed again in PBEsol, in our DFT code, with steps from PET-MAD (96 atoms): 711 s on 8 vCPUs (AMD EPYC).", "PBEsol single points in our DFT code, with a search for lower electronic states (96 atoms): 51 s on 16 vCPUs (AMD EPYC).", "the phases, bands and saddle relaxed again in LDA, in our DFT code, with steps from PET-MAD (96 atoms): 581 s on 8 vCPUs (AMD EPYC).", "LDA single points in our DFT code, with a search for lower electronic states (96 atoms): 44 s on 16 vCPUs (AMD EPYC).", "HSE06 single points in our DFT code, with a search for lower electronic states (96 atoms): 47 s on one H200."]}